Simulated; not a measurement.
{"formula": "LuFe2O4", "space_group": "R-3m", "property": "sound speeds, the Debye temperature, and rough estimates of the thermal conductivity", "method": {"name": "Christoffel's equation for sound, starting from the crystal as relaxed in vdW-DF-cx", "program": "VASP 6.6.1", "in_general": "The elastic constants, from strained cells in the ground state's own method, give the speeds and the Debye temperature. Cahill's model gives the conductivity of a glass, and Slack's formula a rough one for the crystal, with no scattering calculated and the anharmonicity guessed from Poisson's ratio. In our test on 51 measured crystals, with r²SCAN's elastic constants, Slack's was typically off by a factor of 2.6, either way. The ground state's own program gives the stresses. Our own scripts fit the elastic constants to them, and apply the published formulas.", "caveats": ["The ground state's runs didn't search the filling of the open d or f shell, so a state of lower energy, perhaps with a gap, may have been missed."]}, "values": {"longitudinal_sound_speed_of_a_polycrystal_in_km/s": null, "shear_sound_speed_of_a_polycrystal_in_km/s": null, "Debye_mean_of_the_sound_speeds_in_km/s": null, "highest_sound_speed_in_any_direction_in_km/s": null, "lowest_sound_speed_in_any_direction_in_km/s": null, "acoustic_impedance_of_a_polycrystal_in_MRayl": null, "Debye_temperature_from_the_elastic_constants_in_K": null, "least_lattice_thermal_conductivity_at_300_K_by_Cahill's_model_in_W/(m_K)": null, "lattice_thermal_conductivity_at_300_K_by_Slack's_formula_in_W/(m_K)": null}, "structure": {"cell": {"a": 3.398, "c": 24.977}, "sites": [["Lu", "3a", 0, 0, 0], ["Fe", "6c", 0, 0, 0.2126], ["O", "6c", 0, 0, 0.1268], ["O", "6c", 0, 0, 0.2913]], "relaxed_in": "vdW-DF-cx", "starting_structure": "a calculated one from the Materials Project"}, "notes_on_the_results": {"notes": ["Sound, from the elastic constants by VASP's vdW-DF-cx: not settled, since a strained cell's calculation failed."]}, "run_times": {"this_calculation": ["The learned potential PET-OMat, finite-difference Hessian to precondition DFT's relaxation, 6 runs (14 atoms): 10 to 12 s each on 4 vCPUs (AMD EPYC), summing to 66 s.", "VASP, vdW-DF-cx relaxation in a fixed cell for the elastic constants, 5 runs (14 atoms, 1,008 k-points, spin-polarised, 4 steps): 2.2 to 4.9 h each on 16 vCPUs, summing to 17 h.", "VASP, vdW-DF-cx relaxation in a fixed cell for the elastic constants, unfinished (14 atoms, 1,008 k-points, spin-polarised): 6.0 h on 16 vCPUs (AMD EPYC).", "Together these used 370 vCPU-hours."]}}